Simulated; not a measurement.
{"material": "amorphous MgTiO₃ on GaN", "family": "amorphous insulators on GaN and silicon carbide", "design": {"channel": "GaN", "host": "Mg", "guest": "Ti", "share": 0.5, "nitrogen": 0}, "what": "one periodic stack of amorphous MgTiO₃ and GaN(0001), with two interfaces", "formula": "Ga120Mg24Ti24H18N120O81", "method": "Quenched from the melt with the learned potential PET-MAD, and partly relaxed in r²SCAN with the channel's inner planes held. The barriers use this stack's line-up, HSE06 edges for the channel, and dielectric-dependent PBE0 edges for the vibrating glass. The channel is two mirrored halves, whose backs are capped with hydrogen and face each other across a gap.", "check_against_measurements": {"summary": "Barriers for holes were compared with 18 photoemission values from three groups, mostly of simple oxides on GaN. A change of insulator within one group's values was 0.63 eV off, against 1.03 eV for predicting no change, but among the metal oxides alone it was hardly better than predicting no change. Barriers for electrons failed the same check (1.6 eV off, no better than no change), and oxynitrides, the interface's own dipole and the other properties are unchecked.", "properties": {"barrier for holes": {"bar": "missed, with an error in a change of 0.63 eV, where 0.5 was allowed and predicting no change gives 1.03", "least_change_taken_as_resolved": "0.65 eV"}}, "failed": {"barrier for electrons": "an error in a change of 1.63 eV, against a bar of 0.50 and 1.60 for predicting no change"}}, "known_limit": "Against 12 measured cases on GaN and SiC, ten of this method's conduction edges were within about 0.8 eV, as often high as low. MgO's was about 3 eV too low, and that of an oxide of Al and Ti 1.5 eV too high. So a change in the barrier for electrons between insulators was no better than predicting none.", "caveats": ["By our own rule, a cell is partly crystallised if its cations' strongest Bragg peak is over half a perfect crystal's. Glassy ones have 0.15 to 0.4 of it, and some lie between.", "The hybrid's gaps of these glasses can miss those of real films by about 2 eV either way. Silica's is 9.9 eV against a measured 8.9 (Afanas'ev and Stesmans, 2000), and MgO's barriers on GaN are 2.3 eV for holes and 0.1 for electrons, against a measured 1.2 and 2.8 (Supardan and colleagues, 2019)."], "against_photoemission": "This very pair wasn't compared. In the check's MgO on GaN, the insulator's conduction edge over the channel's valence edge is 2.91 eV below one group's measured value, and the barrier for holes is 1.12 eV above one group's measured value. In the check's TiO₂ on GaN, the insulator's conduction edge over the channel's valence edge is 0.53 eV above one group's measured value, and the barrier for holes is 0.34 eV above one group's measured value. This design may miss by another amount.", "quench_ps": 13.8, "partly_crystallised": false, "strongest_bragg_peak_of_the_cations": 0.351, "barriers_ev": {"electrons": 1.096, "holes": 0.985}, "r2scan_gap_at_one_k_point_ev": 2.402, "largest_force_left_ev_angstrom": 0.315, "structure_from_learned_potential": {"lattice_angstrom": [[9.567, 5.524, 0.0], [-9.567, 5.524, 0.0], [0.0, 0.0, 45.781]], "sites_fractional": [["Ga", 0.0006, 0.5019, 0.6128], ["Ga", 0.1658, 0.8312, 0.613], ["Ga", 0.9985, 0.0002, 0.612], ["Ga", 0.1688, 0.3369, 0.6124], ["Ga", 0.3349, 0.6704, 0.6124], ["Ga", 0.3334, 0.1685, 0.611], ["Ga", 0.4999, 0.5051, 0.6146], ["Ga", 0.6692, 0.8378, 0.612], ["Ga", 0.5013, 0.004, 0.6132], ["Ga", 0.6705, 0.339, 0.6109], ["Ga", 0.8336, 0.668, 0.6144], ["Ga", 0.8373, 0.169, 0.6128], ["N", 0.1671, 0.6662, 0.5983], ["N", 0.3329, 1.0, 0.599], ["N", 0.1669, 0.1687, 0.5987], ["N", 0.3348, 0.5034, 0.5987], ["N", 0.5014, 0.8383, 0.599], ["N", 0.5013, 0.3385, 0.599], ["N", 0.6675, 0.6689, 0.5995], ["N", 0.8345, 0.0027, 0.5976], ["N", 0.6694, 0.1696, 0.5992], ["N", 0.8356, 0.5041, 0.5984], ["N", 0.9998, 0.8333, 0.5989], ["N", 0.0022, 0.3361, 0.5987], ["Ga", 0.1667, 0.6664, 0.5561], ["Ga", 0.3332, 0.9992, 0.5562], ["Ga", 0.1662, 0.1667, 0.556], ["Ga", 0.3338, 0.5004, 0.5563], ["Ga", 0.5002, 0.834, 0.5562], ["Ga", 0.5002, 0.3347, 0.5561], ["Ga", 0.6668, 0.6667, 0.5567], ["Ga", 0.8336, 0.0004, 0.5557], ["Ga", 0.6674, 0.1668, 0.5562], ["Ga", 0.8342, 0.5014, 0.556], ["Ga", 0.9998, 0.8328, 0.5565], ["Ga", 0.0004, 0.3339, 0.5562], ["N", 0.0, 0.5, 0.5422], ["N", 0.1667, 0.8333, 0.5422], ["N", 0.0, 0.0, 0.5422], ["N", 0.1667, 0.3333, 0.5422], ["N", 0.3333, 0.6667, 0.5422], ["N", 0.3333, 0.1667, 0.5422], ["N", 0.5, 0.5, 0.5422], ["N", 0.6667, 0.8333, 0.5422], ["N", 0.5, 0.0, 0.5422], ["N", 0.6667, 0.3333, 0.5422], ["N", 0.8333, 0.6667, 0.5422], ["N", 0.8333, 0.1667, 0.5422], ["Ga", 0.0, 0.5, 0.4994], ["Ga", 0.1667, 0.8333, 0.4994], ["Ga", 0.0, 0.0, 0.4994], ["Ga", 0.1667, 0.3333, 0.4994], ["Ga", 0.3333, 0.6667, 0.4994], ["Ga", 0.3333, 0.1667, 0.4994], ["Ga", 0.5, 0.5, 0.4994], ["Ga", 0.6667, 0.8333, 0.4994], ["Ga", 0.5, 0.0, 0.4994], ["Ga", 0.6667, 0.3333, 0.4994], ["Ga", 0.8333, 0.6667, 0.4994], ["Ga", 0.8333, 0.1667, 0.4994], ["N", 0.1667, 0.6667, 0.4854], ["N", 0.3333, 1.0, 0.4854], ["N", 0.1667, 0.1667, 0.4854], ["N", 0.3333, 0.5, 0.4854], ["N", 0.5, 0.8333, 0.4854], ["N", 0.5, 0.3333, 0.4854], ["N", 0.6667, 0.6667, 0.4854], ["N", 0.8333, 1.0, 0.4854], ["N", 0.6667, 0.1667, 0.4854], ["N", 0.8333, 0.5, 0.4854], ["N", 0.0, 0.8333, 0.4854], ["N", 1.0, 0.3333, 0.4854], ["Ga", 0.1667, 0.6667, 0.4427], ["Ga", 0.3333, 1.0, 0.4427], ["Ga", 0.1667, 0.1667, 0.4427], ["Ga", 0.3333, 0.5, 0.4427], ["Ga", 0.5, 0.8333, 0.4427], ["Ga", 0.5, 0.3333, 0.4427], ["Ga", 0.6667, 0.6667, 0.4427], ["Ga", 0.8333, 1.0, 0.4427], ["Ga", 0.6667, 0.1667, 0.4427], ["Ga", 0.8333, 0.5, 0.4427], ["Ga", 0.0, 0.8333, 0.4427], ["Ga", 1.0, 0.3333, 0.4427], ["N", 0.0, 0.5, 0.4287], ["N", 0.1667, 0.8333, 0.4287], ["N", 0.0, 0.0, 0.4287], ["N", 0.1667, 0.3333, 0.4287], ["N", 0.3333, 0.6667, 0.4287], ["N", 0.3333, 0.1667, 0.4287], ["N", 0.5, 0.5, 0.4287], ["N", 0.6667, 0.8333, 0.4287], ["N", 0.5, 0.0, 0.4287], ["N", 0.6667, 0.3333, 0.4287], ["N", 0.8333, 0.6667, 0.4287], ["N", 0.8333, 0.1667, 0.4287], ["Ga", 0.0, 0.5, 0.3859], ["Ga", 0.1667, 0.8333, 0.3859], ["Ga", 0.0, 0.0, 0.3859], ["Ga", 0.1667, 0.3333, 0.3859], ["Ga", 0.3333, 0.6667, 0.3859], ["Ga", 0.3333, 0.1667, 0.3859], ["Ga", 0.5, 0.5, 0.3859], ["Ga", 0.6667, 0.8333, 0.3859], ["Ga", 0.5, 0.0, 0.3859], ["Ga", 0.6667, 0.3333, 0.3859], ["Ga", 0.8333, 0.6667, 0.3859], ["Ga", 0.8333, 0.1667, 0.3859], ["N", 0.1667, 0.6667, 0.372], ["N", 0.3333, 1.0, 0.372], ["N", 0.1667, 0.1667, 0.372], ["N", 0.3333, 0.5, 0.372], ["N", 0.5, 0.8333, 0.372], ["N", 0.5, 0.3333, 0.372], ["N", 0.6667, 0.6667, 0.372], ["N", 0.8333, 1.0, 0.372], ["N", 0.6667, 0.1667, 0.372], ["N", 0.8333, 0.5, 0.372], ["N", 0.0, 0.8333, 0.372], ["N", 1.0, 0.3333, 0.372], ["H", 0.3333, 1.0, 0.3497], ["H", 0.1667, 0.1667, 0.3497], ["H", 0.3333, 0.5, 0.3497], ["H", 0.5, 0.8333, 0.3497], ["H", 0.6667, 0.6667, 0.3497], ["H", 0.6667, 0.1667, 0.3497], ["H", 0.8333, 0.5, 0.3497], ["H", 0.0, 0.8333, 0.3497], ["H", 1.0, 0.3333, 0.3497], ["Ga", 0.998, 0.5021, 0.9982], ["Ga", 0.1692, 0.8331, 0.0002], ["Ga", 0.9964, 0.0004, 0.0007], ["Ga", 0.1651, 0.336, 0.0018], ["Ga", 0.3349, 0.6675, 0.0008], ["Ga", 0.3356, 0.1672, 0.9988], ["Ga", 0.4976, 0.5009, 0.9997], ["Ga", 0.6663, 0.8347, 1.0], ["Ga", 0.4987, 0.001, 0.9991], ["Ga", 0.6654, 0.3352, 0.0007], ["Ga", 0.8306, 0.6655, 0.0007], ["Ga", 0.8319, 0.1661, 0.0011], ["N", 0.166, 0.6647, 0.0138], ["N", 0.3336, 0.9999, 0.0143], ["N", 0.1661, 0.1671, 0.0131], ["N", 0.3338, 0.5014, 0.0151], ["N", 0.5004, 0.8358, 0.014], ["N", 0.4996, 0.3363, 0.0141], ["N", 0.6646, 0.6673, 0.0139], ["N", 0.8313, 0.0003, 0.015], ["N", 0.6647, 0.1671, 0.0137], ["N", 0.8329, 0.5006, 0.0144], ["N", 0.0001, 0.8338, 0.0136], ["N", 0.9961, 0.3349, 0.0138], ["Ga", 0.1662, 0.6661, 0.0565], ["Ga", 0.3338, 0.0002, 0.0565], ["Ga", 0.167, 0.1663, 0.0563], ["Ga", 0.3341, 0.5006, 0.0572], ["Ga", 0.5001, 0.834, 0.0565], ["Ga", 0.4999, 0.3339, 0.0565], ["Ga", 0.6661, 0.6665, 0.0566], ["Ga", 0.8328, 0.9996, 0.0572], ["Ga", 0.666, 0.1665, 0.0565], ["Ga", 0.8337, 0.5, 0.0567], ["Ga", 0.0001, 0.8331, 0.0565], ["Ga", 0.9993, 0.334, 0.0566], ["N", 0.0, 0.5, 0.0707], ["N", 0.1667, 0.8333, 0.0707], ["N", 0.0, 0.0, 0.0707], ["N", 0.1667, 0.3333, 0.0707], ["N", 0.3333, 0.6667, 0.0707], ["N", 0.3333, 0.1667, 0.0707], ["N", 0.5, 0.5, 0.0707], ["N", 0.6667, 0.8333, 0.0707], ["N", 0.5, 0.0, 0.0707], ["N", 0.6667, 0.3333, 0.0707], ["N", 0.8333, 0.6667, 0.0707], ["N", 0.8333, 0.1667, 0.0707], ["Ga", 0.0, 0.5, 0.1135], ["Ga", 0.1667, 0.8333, 0.1135], ["Ga", 0.0, 0.0, 0.1135], ["Ga", 0.1667, 0.3333, 0.1135], ["Ga", 0.3333, 0.6667, 0.1135], ["Ga", 0.3333, 0.1667, 0.1135], ["Ga", 0.5, 0.5, 0.1135], ["Ga", 0.6667, 0.8333, 0.1135], ["Ga", 0.5, 0.0, 0.1135], ["Ga", 0.6667, 0.3333, 0.1135], ["Ga", 0.8333, 0.6667, 0.1135], ["Ga", 0.8333, 0.1667, 0.1135], ["N", 0.1667, 0.6667, 0.1274], ["N", 0.3333, 1.0, 0.1274], ["N", 0.1667, 0.1667, 0.1274], ["N", 0.3333, 0.5, 0.1274], ["N", 0.5, 0.8333, 0.1274], ["N", 0.5, 0.3333, 0.1274], ["N", 0.6667, 0.6667, 0.1274], ["N", 0.8333, 1.0, 0.1274], ["N", 0.6667, 0.1667, 0.1274], ["N", 0.8333, 0.5, 0.1274], ["N", 0.0, 0.8333, 0.1274], ["N", 1.0, 0.3333, 0.1274], ["Ga", 0.1667, 0.6667, 0.1702], ["Ga", 0.3333, 1.0, 0.1702], ["Ga", 0.1667, 0.1667, 0.1702], ["Ga", 0.3333, 0.5, 0.1702], ["Ga", 0.5, 0.8333, 0.1702], ["Ga", 0.5, 0.3333, 0.1702], ["Ga", 0.6667, 0.6667, 0.1702], ["Ga", 0.8333, 1.0, 0.1702], ["Ga", 0.6667, 0.1667, 0.1702], ["Ga", 0.8333, 0.5, 0.1702], ["Ga", 0.0, 0.8333, 0.1702], ["Ga", 1.0, 0.3333, 0.1702], ["N", 0.0, 0.5, 0.1842], ["N", 0.1667, 0.8333, 0.1842], ["N", 0.0, 0.0, 0.1842], ["N", 0.1667, 0.3333, 0.1842], ["N", 0.3333, 0.6667, 0.1842], ["N", 0.3333, 0.1667, 0.1842], ["N", 0.5, 0.5, 0.1842], ["N", 0.6667, 0.8333, 0.1842], ["N", 0.5, 0.0, 0.1842], ["N", 0.6667, 0.3333, 0.1842], ["N", 0.8333, 0.6667, 0.1842], ["N", 0.8333, 0.1667, 0.1842], ["Ga", 0.0, 0.5, 0.2269], ["Ga", 0.1667, 0.8333, 0.2269], ["Ga", 0.0, 0.0, 0.2269], ["Ga", 0.1667, 0.3333, 0.2269], ["Ga", 0.3333, 0.6667, 0.2269], ["Ga", 0.3333, 0.1667, 0.2269], ["Ga", 0.5, 0.5, 0.2269], ["Ga", 0.6667, 0.8333, 0.2269], ["Ga", 0.5, 0.0, 0.2269], ["Ga", 0.6667, 0.3333, 0.2269], ["Ga", 0.8333, 0.6667, 0.2269], ["Ga", 0.8333, 0.1667, 0.2269], ["N", 0.1667, 0.6667, 0.2409], ["N", 0.3333, 1.0, 0.2409], ["N", 0.1667, 0.1667, 0.2409], ["N", 0.3333, 0.5, 0.2409], ["N", 0.5, 0.8333, 0.2409], ["N", 0.5, 0.3333, 0.2409], ["N", 0.6667, 0.6667, 0.2409], ["N", 0.8333, 1.0, 0.2409], ["N", 0.6667, 0.1667, 0.2409], ["N", 0.8333, 0.5, 0.2409], ["N", 0.0, 0.8333, 0.2409], ["N", 1.0, 0.3333, 0.2409], ["H", 0.3333, 1.0, 0.2632], ["H", 0.1667, 0.1667, 0.2632], ["H", 0.3333, 0.5, 0.2632], ["H", 0.5, 0.8333, 0.2632], ["H", 0.6667, 0.6667, 0.2632], ["H", 0.6667, 0.1667, 0.2632], ["H", 0.8333, 0.5, 0.2632], ["H", 0.0, 0.8333, 0.2632], ["H", 1.0, 0.3333, 0.2632], ["Ti", 0.9081, 0.7863, 0.887], ["O", 0.1285, 0.1891, 0.8218], ["O", 0.0022, 0.654, 0.6983], ["Mg", 0.0077, 0.8359, 0.9449], ["O", 0.6706, 0.7209, 0.7567], ["O", 0.9928, 0.9941, 0.6521], ["O", 0.3384, 0.4854, 0.8523], ["O", 0.5049, 0.029, 0.6544], ["O", 0.5339, 0.8463, 0.856], ["Ti", 0.3248, 0.4818, 0.6784], ["O", 0.3477, 0.8232, 0.9143], ["O", 0.4685, 0.1882, 0.7058], ["Ti", 0.0518, 0.5072, 0.8353], ["Ti", 0.0008, 0.4494, 0.7728], ["Ti", 0.8105, 0.5849, 0.8336], ["Mg", 0.1965, 0.8191, 0.8292], ["O", 0.5005, 0.6912, 0.9111], ["O", 0.826, 0.6549, 0.6547], ["O", 0.536, 0.3855, 0.7538], ["Mg", 0.3047, 0.9812, 0.712], ["Mg", 0.663, 0.8919, 0.7948], ["Ti", 0.3402, 0.5774, 0.817], ["Ti", 0.672, 0.8322, 0.728], ["O", 0.195, 0.521, 0.9123], ["O", 0.748, 0.6118, 0.7998], ["O", 0.6793, 0.342, 0.9601], ["Ti", 0.83, 0.0049, 0.674], ["O", 0.5028, 0.7005, 0.8024], ["O", 0.1456, 0.7976, 0.6523], ["O", 0.485, 0.5039, 0.9586], ["O", 0.4351, 0.255, 0.8341], ["O", 0.6449, 0.1917, 0.7515], ["O", 0.9852, 0.4882, 0.6531], ["Mg", 0.6545, 0.8375, 0.8858], ["O", 0.3533, 0.006, 0.7532], ["O", 0.316, 0.3511, 0.7015], ["O", 0.806, 0.8342, 0.9111], ["Ti", 0.4912, 0.8353, 0.935], ["O", 0.9658, 0.6905, 0.9109], ["Mg", 0.6668, 0.6484, 0.6793], ["O", 0.2542, 0.1889, 0.8712], ["O", 0.1535, 0.0006, 0.9183], ["O", 0.1827, 0.3391, 0.6532], ["O", 0.3469, 0.6739, 0.9599], ["O", 0.1662, 0.1237, 0.7504], ["O", 0.83, 0.3405, 0.6998], ["O", 0.9975, 0.143, 0.6997], ["Mg", 0.8474, 0.797, 0.7792], ["O", 0.3232, 0.824, 0.6982], ["Ti", 0.4976, 0.9696, 0.8389], ["Mg", 0.3529, 0.2642, 0.7349], ["O", 0.8297, 0.8502, 0.7001], ["Mg", 0.5092, 0.8546, 0.6775], ["O", 0.9965, 0.8296, 0.7509], ["Ti", 0.017, 0.0032, 0.8274], ["O", 0.1703, 0.3784, 0.9629], ["O", 0.7729, 0.6857, 0.8609], ["O", 0.6667, 0.3406, 0.6523], ["Ti", 0.3074, 0.3156, 0.8343], ["O", 0.5045, 0.9988, 0.9579], ["O", 0.7241, 0.4134, 0.8476], ["O", 0.1026, 0.9182, 0.8097], ["Ti", 0.5073, 0.0148, 0.7713], ["Ti", 0.8354, 0.0125, 0.9382], ["O", 0.3451, 0.1733, 0.6518], ["O", 0.3273, 0.9593, 0.8576], ["Mg", 0.6738, 0.3449, 0.887], ["O", 0.4848, 0.1995, 0.9039], ["O", 0.6783, 0.8634, 0.652], ["Ti", 0.1572, 0.1536, 0.906], ["Mg", 0.9979, 0.3503, 0.9047], ["Ti", 0.0109, 0.0227, 0.7277], ["Mg", 0.797, 0.1519, 0.7333], ["Ti", 0.8316, 0.4759, 0.6785], ["O", 0.1734, 0.8328, 0.96], ["O", 0.6651, 0.8366, 0.9594], ["O", 0.6388, 0.0619, 0.8071], ["O", 0.9897, 0.5273, 0.958], ["O", 0.9606, 0.307, 0.7522], ["O", 0.0034, 0.6539, 0.8379], ["Ti", 0.5044, 0.1879, 0.6678], ["Mg", 0.6549, 0.6611, 0.9374], ["O", 0.8472, 0.925, 0.8095], ["O", 0.8223, 0.6596, 0.9601], ["O", 0.9861, 0.1531, 0.9115], ["O", 0.0039, 0.95, 0.8659], ["O", 0.8956, 0.4066, 0.8071], ["Ti", 0.8201, 0.4986, 0.9372], ["Mg", 0.1818, 0.9743, 0.7714], ["O", 0.38, 0.9111, 0.8046], ["O", 0.699, 0.0004, 0.7013], ["O", 0.1358, 0.9896, 0.7], ["O", 0.366, 0.1678, 0.9605], ["Mg", 0.3268, 0.0005, 0.9379], ["O", 0.5739, 0.9115, 0.7554], ["Ti", 0.9756, 0.6589, 0.7382], ["O", 0.1038, 0.6382, 0.7553], ["Mg", 0.004, 0.335, 0.678], ["O", 0.9974, 0.3844, 0.8625], ["O", 0.3385, 0.6865, 0.6527], ["O", 0.8162, 0.3471, 0.9134], ["Mg", 0.9974, 0.8292, 0.6741], ["O", 0.1534, 0.4956, 0.7999], ["O", 0.7039, 0.4932, 0.7032], ["Mg", 0.5582, 0.5492, 0.7817], ["Ti", 0.4018, 0.1417, 0.8671], ["Ti", 0.193, 0.6849, 0.6774], ["O", 0.6726, 0.4919, 0.9154], ["O", 0.5848, 0.1453, 0.8569], ["Mg", 0.1717, 0.671, 0.9379], ["O", 0.2998, 0.3271, 0.9199], ["O", 0.2435, 0.6574, 0.8431], ["O", 0.8523, 0.9917, 0.7481], ["O", 0.3675, 0.4287, 0.8007], ["Mg", 0.3377, 0.6503, 0.8813], ["Mg", 0.484, 0.3333, 0.9367], ["Mg", 0.1696, 0.1592, 0.6742], ["O", 0.8218, 0.144, 0.9602], ["Mg", 0.7262, 0.2572, 0.8261], ["O", 0.669, 0.9836, 0.9154], ["Mg", 0.6759, 0.1708, 0.9385], ["Ti", 0.6655, 0.3619, 0.736], ["O", 0.8387, 0.4879, 0.7534], ["Ti", 0.3051, 0.4813, 0.9386], ["O", 0.8655, 0.1655, 0.6525], ["O", 0.4894, 0.5273, 0.6545], ["O", 0.5392, 0.7076, 0.7022], ["O", 0.9587, 0.9783, 0.9606], ["O", 0.1827, 0.5161, 0.6927]]}, "structure_after_r2scan": {"lattice_angstrom": [[9.567, 5.524, 0.0], [-9.567, 5.524, 0.0], [0.0, 0.0, 45.781]], "sites_fractional": [["Ga", 0.001, 0.4988, 0.6128], ["Ga", 0.166, 0.8279, 0.6132], ["Ga", 0.9985, 0.9964, 0.6121], ["Ga", 0.1692, 0.3342, 0.6128], ["Ga", 0.3347, 0.6672, 0.6124], ["Ga", 0.3339, 0.1658, 0.6109], ["Ga", 0.4995, 0.502, 0.6143], ["Ga", 0.6689, 0.8356, 0.6119], ["Ga", 0.5014, 0.0007, 0.6133], ["Ga", 0.67, 0.3355, 0.611], ["Ga", 0.8338, 0.664, 0.6138], ["Ga", 0.8379, 0.1658, 0.6135], ["N", 0.1674, 0.6636, 0.5983], ["N", 0.3333, 0.9972, 0.5991], ["N", 0.1668, 0.1658, 0.599], ["N", 0.3345, 0.5006, 0.5988], ["N", 0.5011, 0.8352, 0.599], ["N", 0.5015, 0.3358, 0.5989], ["N", 0.6677, 0.6668, 0.5996], ["N", 0.8351, 0.0004, 0.5979], ["N", 0.6699, 0.1664, 0.5994], ["N", 0.8355, 0.5002, 0.5984], ["N", 0.0003, 0.8302, 0.599], ["N", 0.0022, 0.3326, 0.599], ["Ga", 0.1667, 0.6661, 0.5561], ["Ga", 0.3331, 0.9989, 0.5563], ["Ga", 0.1662, 0.1667, 0.5561], ["Ga", 0.3336, 0.5001, 0.5563], ["Ga", 0.5001, 0.8338, 0.5563], ["Ga", 0.5004, 0.3346, 0.5562], ["Ga", 0.667, 0.6665, 0.5567], ["Ga", 0.8337, 0.0003, 0.5559], ["Ga", 0.6674, 0.1662, 0.5564], ["Ga", 0.8342, 0.5007, 0.556], ["Ga", 0.9999, 0.8326, 0.5565], ["Ga", 0.0003, 0.3333, 0.5564], ["N", 0.0, 0.5, 0.5422], ["N", 0.1667, 0.8333, 0.5422], ["N", 0.0, 0.0, 0.5422], ["N", 0.1667, 0.3333, 0.5422], ["N", 0.3333, 0.6667, 0.5422], ["N", 0.3333, 0.1667, 0.5422], ["N", 0.5, 0.5, 0.5422], ["N", 0.6667, 0.8333, 0.5422], ["N", 0.5, 0.0, 0.5422], ["N", 0.6667, 0.3333, 0.5422], ["N", 0.8333, 0.6667, 0.5422], ["N", 0.8333, 0.1667, 0.5422], ["Ga", 0.0, 0.5, 0.4994], ["Ga", 0.1667, 0.8333, 0.4994], ["Ga", 0.0, 0.0, 0.4994], ["Ga", 0.1667, 0.3333, 0.4994], ["Ga", 0.3333, 0.6667, 0.4994], ["Ga", 0.3333, 0.1667, 0.4994], ["Ga", 0.5, 0.5, 0.4994], ["Ga", 0.6667, 0.8333, 0.4994], ["Ga", 0.5, 0.0, 0.4994], ["Ga", 0.6667, 0.3333, 0.4994], ["Ga", 0.8333, 0.6667, 0.4994], ["Ga", 0.8333, 0.1667, 0.4994], ["N", 0.1667, 0.6667, 0.4854], ["N", 0.3333, 1.0, 0.4854], ["N", 0.1667, 0.1667, 0.4854], ["N", 0.3333, 0.5, 0.4854], ["N", 0.5, 0.8333, 0.4854], ["N", 0.5, 0.3333, 0.4854], ["N", 0.6667, 0.6667, 0.4854], ["N", 0.8333, 1.0, 0.4854], ["N", 0.6667, 0.1667, 0.4854], ["N", 0.8333, 0.5, 0.4854], ["N", 0.0, 0.8333, 0.4854], ["N", 1.0, 0.3333, 0.4854], ["Ga", 0.1667, 0.6667, 0.4427], ["Ga", 0.3333, 1.0, 0.4427], ["Ga", 0.1667, 0.1667, 0.4427], ["Ga", 0.3333, 0.5, 0.4427], ["Ga", 0.5, 0.8333, 0.4427], ["Ga", 0.5, 0.3333, 0.4427], ["Ga", 0.6667, 0.6667, 0.4427], ["Ga", 0.8333, 1.0, 0.4427], ["Ga", 0.6667, 0.1667, 0.4427], ["Ga", 0.8333, 0.5, 0.4427], ["Ga", 0.0, 0.8333, 0.4427], ["Ga", 1.0, 0.3333, 0.4427], ["N", 0.0, 0.5, 0.4287], ["N", 0.1667, 0.8333, 0.4287], ["N", 0.0, 0.0, 0.4287], ["N", 0.1667, 0.3333, 0.4287], ["N", 0.3333, 0.6667, 0.4287], ["N", 0.3333, 0.1667, 0.4287], ["N", 0.5, 0.5, 0.4287], ["N", 0.6667, 0.8333, 0.4287], ["N", 0.5, 0.0, 0.4287], ["N", 0.6667, 0.3333, 0.4287], ["N", 0.8333, 0.6667, 0.4287], ["N", 0.8333, 0.1667, 0.4287], ["Ga", 0.0, 0.5, 0.3859], ["Ga", 0.1667, 0.8333, 0.3859], ["Ga", 0.0, 0.0, 0.3859], ["Ga", 0.1667, 0.3333, 0.3859], ["Ga", 0.3333, 0.6667, 0.3859], ["Ga", 0.3333, 0.1667, 0.3859], ["Ga", 0.5, 0.5, 0.3859], ["Ga", 0.6667, 0.8333, 0.3859], ["Ga", 0.5, 0.0, 0.3859], ["Ga", 0.6667, 0.3333, 0.3859], ["Ga", 0.8333, 0.6667, 0.3859], ["Ga", 0.8333, 0.1667, 0.3859], ["N", 0.1667, 0.6667, 0.372], ["N", 0.3333, 1.0, 0.372], ["N", 0.1667, 0.1667, 0.372], ["N", 0.3333, 0.5, 0.372], ["N", 0.5, 0.8333, 0.372], ["N", 0.5, 0.3333, 0.372], ["N", 0.6667, 0.6667, 0.372], ["N", 0.8333, 1.0, 0.372], ["N", 0.6667, 0.1667, 0.372], ["N", 0.8333, 0.5, 0.372], ["N", 0.0, 0.8333, 0.372], ["N", 1.0, 0.3333, 0.372], ["H", 0.3333, 1.0, 0.3497], ["H", 0.1667, 0.1667, 0.3497], ["H", 0.3333, 0.5, 0.3497], ["H", 0.5, 0.8333, 0.3497], ["H", 0.6667, 0.6667, 0.3497], ["H", 0.6667, 0.1667, 0.3497], ["H", 0.8333, 0.5, 0.3497], ["H", 0.0, 0.8333, 0.3497], ["H", 1.0, 0.3333, 0.3497], ["Ga", 0.9991, 0.5032, 0.9987], ["Ga", 0.1705, 0.8337, 0.001], ["Ga", 0.9949, 0.9998, 0.001], ["Ga", 0.1638, 0.3339, 0.0026], ["Ga", 0.3362, 0.6676, 0.0002], ["Ga", 0.3347, 0.1664, 0.9985], ["Ga", 0.497, 0.5, 0.999], ["Ga", 0.6658, 0.8339, 0.999], ["Ga", 0.5005, 0.0005, 0.9994], ["Ga", 0.6658, 0.334, 0.0014], ["Ga", 0.829, 0.664, 0.0011], ["Ga", 0.8312, 0.166, 0.001], ["N", 0.168, 0.6649, 0.0138], ["N", 0.3354, 0.0012, 0.0143], ["N", 0.1655, 0.1655, 0.0133], ["N", 0.3337, 0.5008, 0.0146], ["N", 0.5009, 0.8347, 0.0138], ["N", 0.4993, 0.3358, 0.0137], ["N", 0.6631, 0.6665, 0.0136], ["N", 0.8297, 0.9995, 0.0149], ["N", 0.6652, 0.1668, 0.0141], ["N", 0.8333, 0.5004, 0.0146], ["N", 0.9995, 0.833, 0.0136], ["N", 0.9958, 0.335, 0.0139], ["Ga", 0.1669, 0.666, 0.0565], ["Ga", 0.3342, 0.0006, 0.0565], ["Ga", 0.1671, 0.1661, 0.0564], ["Ga", 0.3343, 0.5009, 0.0569], ["Ga", 0.5004, 0.8339, 0.0564], ["Ga", 0.4996, 0.3339, 0.0563], ["Ga", 0.6657, 0.6666, 0.0564], ["Ga", 0.8324, 0.9995, 0.057], ["Ga", 0.666, 0.1662, 0.0567], ["Ga", 0.8338, 0.5001, 0.0569], ["Ga", 0.0001, 0.8332, 0.0565], ["Ga", 0.9989, 0.334, 0.0567], ["N", 0.0, 0.5, 0.0707], ["N", 0.1667, 0.8333, 0.0707], ["N", 0.0, 0.0, 0.0707], ["N", 0.1667, 0.3333, 0.0707], ["N", 0.3333, 0.6667, 0.0707], ["N", 0.3333, 0.1667, 0.0707], ["N", 0.5, 0.5, 0.0707], ["N", 0.6667, 0.8333, 0.0707], ["N", 0.5, 0.0, 0.0707], ["N", 0.6667, 0.3333, 0.0707], ["N", 0.8333, 0.6667, 0.0707], ["N", 0.8333, 0.1667, 0.0707], ["Ga", 0.0, 0.5, 0.1135], ["Ga", 0.1667, 0.8333, 0.1135], ["Ga", 0.0, 0.0, 0.1135], ["Ga", 0.1667, 0.3333, 0.1135], ["Ga", 0.3333, 0.6667, 0.1135], ["Ga", 0.3333, 0.1667, 0.1135], ["Ga", 0.5, 0.5, 0.1135], ["Ga", 0.6667, 0.8333, 0.1135], ["Ga", 0.5, 0.0, 0.1135], ["Ga", 0.6667, 0.3333, 0.1135], ["Ga", 0.8333, 0.6667, 0.1135], ["Ga", 0.8333, 0.1667, 0.1135], ["N", 0.1667, 0.6667, 0.1274], ["N", 0.3333, 1.0, 0.1274], ["N", 0.1667, 0.1667, 0.1274], ["N", 0.3333, 0.5, 0.1274], ["N", 0.5, 0.8333, 0.1274], ["N", 0.5, 0.3333, 0.1274], ["N", 0.6667, 0.6667, 0.1274], ["N", 0.8333, 1.0, 0.1274], ["N", 0.6667, 0.1667, 0.1274], ["N", 0.8333, 0.5, 0.1274], ["N", 0.0, 0.8333, 0.1274], ["N", 1.0, 0.3333, 0.1274], ["Ga", 0.1667, 0.6667, 0.1702], ["Ga", 0.3333, 1.0, 0.1702], ["Ga", 0.1667, 0.1667, 0.1702], ["Ga", 0.3333, 0.5, 0.1702], ["Ga", 0.5, 0.8333, 0.1702], ["Ga", 0.5, 0.3333, 0.1702], ["Ga", 0.6667, 0.6667, 0.1702], ["Ga", 0.8333, 1.0, 0.1702], ["Ga", 0.6667, 0.1667, 0.1702], ["Ga", 0.8333, 0.5, 0.1702], ["Ga", 0.0, 0.8333, 0.1702], ["Ga", 1.0, 0.3333, 0.1702], ["N", 0.0, 0.5, 0.1842], ["N", 0.1667, 0.8333, 0.1842], ["N", 0.0, 0.0, 0.1842], ["N", 0.1667, 0.3333, 0.1842], ["N", 0.3333, 0.6667, 0.1842], ["N", 0.3333, 0.1667, 0.1842], ["N", 0.5, 0.5, 0.1842], ["N", 0.6667, 0.8333, 0.1842], ["N", 0.5, 0.0, 0.1842], ["N", 0.6667, 0.3333, 0.1842], ["N", 0.8333, 0.6667, 0.1842], ["N", 0.8333, 0.1667, 0.1842], ["Ga", 0.0, 0.5, 0.2269], ["Ga", 0.1667, 0.8333, 0.2269], ["Ga", 0.0, 0.0, 0.2269], ["Ga", 0.1667, 0.3333, 0.2269], ["Ga", 0.3333, 0.6667, 0.2269], ["Ga", 0.3333, 0.1667, 0.2269], ["Ga", 0.5, 0.5, 0.2269], ["Ga", 0.6667, 0.8333, 0.2269], ["Ga", 0.5, 0.0, 0.2269], ["Ga", 0.6667, 0.3333, 0.2269], ["Ga", 0.8333, 0.6667, 0.2269], ["Ga", 0.8333, 0.1667, 0.2269], ["N", 0.1667, 0.6667, 0.2409], ["N", 0.3333, 1.0, 0.2409], ["N", 0.1667, 0.1667, 0.2409], ["N", 0.3333, 0.5, 0.2409], ["N", 0.5, 0.8333, 0.2409], ["N", 0.5, 0.3333, 0.2409], ["N", 0.6667, 0.6667, 0.2409], ["N", 0.8333, 1.0, 0.2409], ["N", 0.6667, 0.1667, 0.2409], ["N", 0.8333, 0.5, 0.2409], ["N", 0.0, 0.8333, 0.2409], ["N", 1.0, 0.3333, 0.2409], ["H", 0.3333, 1.0, 0.2632], ["H", 0.1667, 0.1667, 0.2632], ["H", 0.3333, 0.5, 0.2632], ["H", 0.5, 0.8333, 0.2632], ["H", 0.6667, 0.6667, 0.2632], ["H", 0.6667, 0.1667, 0.2632], ["H", 0.8333, 0.5, 0.2632], ["H", 0.0, 0.8333, 0.2632], ["H", 1.0, 0.3333, 0.2632], ["Ti", 0.9562, 0.8364, 0.8903], ["O", 0.1526, 0.1639, 0.8194], ["O", 0.0084, 0.6476, 0.6989], ["Mg", 0.0033, 0.8286, 0.9478], ["O", 0.6794, 0.6941, 0.7533], ["O", 0.9929, 0.9866, 0.6523], ["O", 0.3518, 0.4528, 0.8503], ["O", 0.5046, 0.0217, 0.6547], ["O", 0.6374, 0.9126, 0.8447], ["Ti", 0.3272, 0.478, 0.6786], ["O", 0.3468, 0.8375, 0.9171], ["O", 0.466, 0.1762, 0.7057], ["Ti", 0.0737, 0.4914, 0.8341], ["Ti", 0.0023, 0.4266, 0.7732], ["Ti", 0.87, 0.6183, 0.8316], ["Mg", 0.2438, 0.8118, 0.83], ["O", 0.5033, 0.7023, 0.9057], ["O", 0.8276, 0.6449, 0.6541], ["O", 0.5588, 0.3717, 0.754], ["Mg", 0.3097, 0.9733, 0.714], ["Mg", 0.6686, 0.8648, 0.8028], ["Ti", 0.353, 0.5466, 0.8148], ["Ti", 0.683, 0.8109, 0.7258], ["O", 0.1963, 0.5174, 0.9136], ["O", 0.7863, 0.6206, 0.7984], ["O", 0.681, 0.3394, 0.9609], ["Ti", 0.8323, 0.9962, 0.6738], ["O", 0.5228, 0.6701, 0.8034], ["O", 0.1465, 0.7917, 0.6524], ["O", 0.4812, 0.4998, 0.9575], ["O", 0.4724, 0.2474, 0.8325], ["O", 0.6536, 0.1741, 0.7467], ["O", 0.9886, 0.4839, 0.653], ["Mg", 0.6672, 0.8606, 0.8839], ["O", 0.3631, 0.9878, 0.7555], ["O", 0.3224, 0.3495, 0.7019], ["O", 0.8083, 0.8364, 0.9086], ["Ti", 0.4897, 0.8329, 0.9334], ["O", 0.9771, 0.709, 0.9113], ["Mg", 0.6656, 0.6301, 0.6788], ["O", 0.2901, 0.1838, 0.8709], ["O", 0.1288, 0.9858, 0.9157], ["O", 0.1835, 0.3337, 0.6535], ["O", 0.3485, 0.6698, 0.9592], ["O", 0.1928, 0.1205, 0.7502], ["O", 0.8325, 0.3418, 0.6996], ["O", 0.0077, 0.1362, 0.6999], ["Mg", 0.8607, 0.8007, 0.7737], ["O", 0.3251, 0.8166, 0.6987], ["Ti", 0.5495, 0.008, 0.8361], ["Mg", 0.3756, 0.2688, 0.7341], ["O", 0.8239, 0.8267, 0.6974], ["Mg", 0.5093, 0.8438, 0.6775], ["O", 0.0247, 0.8167, 0.7526], ["Ti", 0.0275, 0.982, 0.8287], ["O", 0.163, 0.3626, 0.9632], ["O", 0.8939, 0.7699, 0.8533], ["O", 0.6649, 0.3329, 0.6522], ["Ti", 0.3297, 0.2898, 0.8313], ["O", 0.5073, 0.9982, 0.9587], ["O", 0.752, 0.4633, 0.8502], ["O", 0.1344, 0.9102, 0.8142], ["Ti", 0.5275, 0.0138, 0.7715], ["Ti", 0.8368, 0.0159, 0.9384], ["O", 0.3447, 0.1676, 0.6517], ["O", 0.375, 0.9627, 0.8578], ["Mg", 0.6954, 0.3599, 0.8864], ["O", 0.5062, 0.1938, 0.907], ["O", 0.6775, 0.8641, 0.6518], ["Ti", 0.1481, 0.1443, 0.9004], ["Mg", 0.0012, 0.3475, 0.906], ["Ti", 0.0397, 0.028, 0.7269], ["Mg", 0.7949, 0.1053, 0.7401], ["Ti", 0.8328, 0.4731, 0.6773], ["O", 0.1739, 0.8348, 0.961], ["O", 0.662, 0.8323, 0.9582], ["O", 0.6401, 0.1246, 0.804], ["O", 0.9919, 0.5323, 0.9586], ["O", 0.9561, 0.2771, 0.7546], ["O", 0.0526, 0.6501, 0.8361], ["Ti", 0.5026, 0.1793, 0.6677], ["Mg", 0.6595, 0.6607, 0.9353], ["O", 0.8708, 0.9206, 0.807], ["O", 0.8195, 0.6559, 0.9605], ["O", 0.9878, 0.1554, 0.9138], ["O", 0.0245, 0.0197, 0.8695], ["O", 0.9063, 0.4054, 0.8091], ["Ti", 0.817, 0.4915, 0.9392], ["Mg", 0.1959, 0.9694, 0.774], ["O", 0.4238, 0.8979, 0.8061], ["O", 0.7079, 0.9843, 0.7035], ["O", 0.1404, 0.9799, 0.6996], ["O", 0.3583, 0.1656, 0.9596], ["Mg", 0.3326, 0.9968, 0.9396], ["O", 0.6215, 0.9213, 0.7617], ["Ti", 0.9935, 0.6444, 0.7392], ["O", 0.1161, 0.6095, 0.755], ["Mg", 0.0041, 0.3297, 0.6785], ["O", 0.0343, 0.3845, 0.8642], ["O", 0.3399, 0.6795, 0.6528], ["O", 0.8269, 0.3545, 0.9143], ["Mg", 0.9958, 0.8183, 0.6741], ["O", 0.1624, 0.4679, 0.7993], ["O", 0.7065, 0.4862, 0.7026], ["Mg", 0.5855, 0.535, 0.7808], ["Ti", 0.4341, 0.1408, 0.8689], ["Ti", 0.1942, 0.6791, 0.6773], ["O", 0.6742, 0.4902, 0.916], ["O", 0.626, 0.1781, 0.8594], ["Mg", 0.1738, 0.6734, 0.9373], ["O", 0.2935, 0.3255, 0.9164], ["O", 0.2789, 0.6372, 0.8419], ["O", 0.8742, 0.964, 0.747], ["O", 0.3862, 0.403, 0.7981], ["Mg", 0.3281, 0.5801, 0.8794], ["Mg", 0.4794, 0.3287, 0.935], ["Mg", 0.1721, 0.1548, 0.6729], ["O", 0.8174, 0.1424, 0.9604], ["Mg", 0.7027, 0.3041, 0.8233], ["O", 0.669, 0.9881, 0.9151], ["Mg", 0.6673, 0.1659, 0.9361], ["Ti", 0.6856, 0.3481, 0.7337], ["O", 0.852, 0.4719, 0.7536], ["Ti", 0.2979, 0.4678, 0.9398], ["O", 0.8666, 0.1587, 0.6534], ["O", 0.4894, 0.5195, 0.6542], ["O", 0.5366, 0.6941, 0.7018], ["O", 0.9527, 0.9723, 0.9612], ["O", 0.1839, 0.5106, 0.6929]]}, "definitions": "The barrier for holes is the channel's valence edge less the insulator's, and that for electrons is the insulator's conduction edge less the channel's. By our own rule, the glass's valence edge passes over one filled level for every 20 anions, which in oxides usually puts it 0.2 to 0.7 eV under the highest, and with nitrogen can put it further. Its conduction edge passes over up to as many empty levels that are spread over fewer than ten atoms.", "run_times": ["r²SCAN and HSE06 on the channel's crystal (4 atoms): 11 s on 16 vCPUs (Intel Xeon).", "melt, quench and vibrations of the glass with PET-MAD, 6 runs (115 atoms): 2,374 to 3,459 s each on 4 vCPUs (AMD EPYC).", "r²SCAN relaxation of the glass in the DFT code, 6 runs (115 atoms): 113 to 442 s each on 16 vCPUs (AMD EPYC, Intel Xeon).", "levels of the glass in the DFT code, once with HSE06 and twice with dielectric-dependent PBE0, 6 runs (115 atoms): 313 to 863 s each on 16 vCPUs (AMD EPYC, Intel Xeon).", "melt and quench of the insulator on the channel with PET-MAD, 10 runs (297 atoms): 1,488 to 5,029 s each on 16 vCPUs (AMD EPYC, Intel Xeon).", "r²SCAN relaxation of the stack in the DFT code, 10 runs (387 atoms): 340 to 1,315 s each on 16 vCPUs (AMD EPYC, Intel Xeon)."]}